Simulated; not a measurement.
{"formula": "Ag5SbS4", "space_group": "Cmc2_1", "property": "the band gap as a Kohn–Sham gap plus an explicit derivative discontinuity", "method": {"name": "the GLLB-SC potential, starting from the crystal as relaxed in r²SCAN", "program": "GPAW 26.7.0", "run_in": "GLLB-SC", "in_general": "Kuisma and colleagues' potential (2010) models exact exchange, and jumps when an electron is added. It runs self-consistently on the ground state's structure, in any antiferromagnetic order, without spin–orbit coupling. Against measured gaps (Tran and Blaha's list, 2017), at measured cells, ours err by 0.35 eV without bias for 29 common s–p semiconductors. They average 0.8 eV too high for 19 wide-gap insulators, and 0.9 too low for four copper(I) compounds. GPAW gives the levels and the discontinuity, and our own scripts find the band edges. Any check in JDFTx uses pseudopotentials from an atomic solver of our own, since it can't read GPAW's files."}, "structure": {"cell": {"a": 7.79, "b": 12.387, "c": 8.811}, "sites": [["Ag", "4a", 0, 0.1426, 0], ["Ag", "8b", 0.1927, 0.0592, 0.3485], ["Ag", "8b", 0.1845, 0.3776, 0.161], ["Sb", "4a", 0, 0.3267, 0.5645], ["S", "4a", 0, 0.0254, 0.6522], ["S", "4a", 0, 0.4843, 0.9713], ["S", "8b", 0.2318, 0.2659, 0.3974]], "relaxed_in": "r²SCAN", "starting_structure": "a measured one from the Crystallography Open Database"}, "values": {"band_gap_in_GLLB-SC_in_eV": 1.33, "excess_of_the_least_direct_gap_over_the_band_gap_in_GLLB-SC_in_eV": 0}, "notes_on_the_results": {"notes": ["Band gap in GLLB-SC, by GPAW, on the structure that r²SCAN gave: 1.33 eV, direct, at Γ.", "The Kohn–Sham levels lie 0.92 eV apart, and the derivative discontinuity raises the empty ones by 0.41 eV.", "Band gap in r²SCAN itself, by our DFT code in the ground state: 1.01 eV, direct, at Γ."]}, "run_times": {"this_calculation": ["GPAW, GLLB-SC ground state and band-edge search (20 atoms, 36 k-points): 11 min on 16 vCPUs (Intel Xeon)."]}}